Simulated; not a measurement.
{"formula": "Mn6Ge5", "space_group": "C2/m", "property": "relaxed structure and formation energy", "method": {"name": "r²SCAN", "program": "dft", "known_error": "On magnetic metals in our tests, it missed measured formation enthalpies by 0.08 eV per atom and volumes by 2% on average. Its competing phases and elements may have used any of our builds. Put on one zero, their energies agreed within 0.13 meV per atom in nine of ten, but about one magnetic run in fifty ended in another state."}, "notes": ["A learned potential took the relaxation's first steps, and DFT finished it. No distortion of lower symmetry was looked for, except any that an order of spins or orbitals brings, so the crystal may be unstable against one.", "The hull is built from a list of measured and predicted phases of these elements, in the same method. Most of those were relaxed by a learned potential and then loosely by DFT, which in a few left the potential's cell as it was.", "In our tests the cohesive energies of 22 transition metals missed by 0.4 eV per atom on average, and a compound carries its elements' errors in proportion.", "The states at the Fermi level are averaged over about 0.1 eV.", "A label such as Mn1 counts that element's sites, in the structure's order.", "The formation energy is relative to antiferromagnetic δ-Mn (lower in r²SCAN than its usual form) and diamond Ge.", "Our list of phases has no other structure of this formula, so none was compared.", "r²SCAN can give a metal moments that are too large, or that the real one lacks, and can choose the wrong order.", "r²SCAN's large moments on Mn made several metals' volumes over 5% too large in our tests."], "caution": "Some of these results are doubtful; see the notes after them.", "structure": {"cell": {"a": 10.334, "b": 8.024, "c": 8.304, "beta": 107.96}, "sites": [["Mn", "4e", 0.25, 0.25, 0], ["Mn", "4g", 0, 0.2614, 0], ["Mn", "4i", 0.0642, 0, 0.7674], ["Mn", "4i", 0.3835, 0, 0.5035], ["Mn", "8j", 0.2016, 0.2458, 0.3212], ["Ge", "4i", 0.1402, 0, 0.5047], ["Ge", "4i", 0.1429, 0, 0.0963], ["Ge", "4i", 0.3459, 0, 0.8961], ["Ge", "8j", 0.0572, 0.3104, 0.7186]], "relaxed_in": "r²SCAN", "before_relaxation": {"source": "a guess, made by putting other elements into another crystal's structure, and relaxing or resizing it with learned potentials", "space_group": "C2/m", "cell": {"a": 10.305, "b": 8.052, "c": 8.018, "beta": 109.94}, "sites": [["Mn", "4e", 0.25, 0.25, 0], ["Mn", "4g", 0, 0.2404, 0], ["Mn", "4i", 0.088, 0, 0.7857], ["Mn", "4i", 0.3703, 0, 0.4759], ["Mn", "8j", 0.2172, 0.2723, 0.3216], ["Ge", "4i", 0.1302, 0, 0.4804], ["Ge", "4i", 0.1586, 0, 0.132], ["Ge", "4i", 0.3569, 0, 0.9159], ["Ge", "8j", 0.0408, 0.3024, 0.7105]]}}, "values": {"formation_energy_eV_per_atom": -0.104, "energy_above_hull_meV_per_atom": 64, "cohesive_energy_eV_per_atom": 3.63, "band_gap_eV": 0.0, "states_at_fermi_level_per_eV_per_atom": 0.45, "unenhanced_sommerfeld_coefficient_mJ_per_K2_per_mol_of_atoms": 1.06, "density_g_per_cm3": 7.02, "volume_Å3_per_atom": 14.89, "magnetic_order": "ferrimagnetic", "kind_of_order_is_decided_in_this_method": false, "net_moment_μB_per_formula_unit": 1.6, "dimensions_of_bonding": 3, "is_polar": false, "nearest_neighbours_Å": {"Mn–Mn": 2.43, "Mn–Ge": 2.47}, "neighbours": {"Mn1 and Mn2": "6 Ge at 2.47 to 2.61 Å and 6 Mn at 2.59 to 3.06 Å", "Mn3": "7 Ge at 2.52 to 2.77 Å and 4 Mn (2 at 3.03 and 2 at 3.06 Å)", "Mn4": "5 Mn (1 at 2.43, 2 at 2.80 and 2 at 2.82 Å) and 5 Ge (1 at 2.52, 2 at 2.60 and 2 at 2.61 Å)", "Mn5": "6 Ge at 2.64 to 2.73 Å and 5 Mn at 2.80 to 2.86 Å", "Ge1": "7 Mn at 2.52 to 2.73 Å and 1 Ge at 2.87 Å", "Ge2": "8 Mn at 2.54 to 2.71 Å and 1 Ge at 2.89 Å", "Ge3": "7 Mn at 2.47 to 2.77 Å", "Ge4": "7 Mn at 2.52 to 2.65 Å"}, "lowest_mixture_of_other_formulas": [{"formula": "Mn5Ge3", "space_group": "P6_3/mcm", "share_of_atoms": 0.873, "formation_energy_eV_per_atom": -0.193, "structure_is_from": "the Materials Project"}, {"formula": "Ge", "share_of_atoms": 0.127}], "energy_above_that_mixture_meV_per_atom": 64}, "notes_on_the_results": {"notes": ["The magnetic order is undecided, since the lowest states are too close to rank with confidence."]}, "run_times": {"relaxation_and_ground_state": ["The learned potential PET-OMat, first guess at the structure, which DFT may not use (22 atoms): 9 s on 4 vCPUs (AMD EPYC).", "r²SCAN single point, 56 runs (spin-polarised): from 13 s (22 atoms, 45 k-points) to 1.8 min (44 atoms, 180 k-points) on 16 vCPUs (AMD EPYC), summing to 35 min.", "r²SCAN relaxation, 7 runs (spin-polarised): from 65 s (22 atoms, 147 k-points, 7 steps) to 3.1 min (44 atoms, 72 k-points, 8 steps) on 16 vCPUs (AMD EPYC), summing to 14 min.", "r²SCAN single point with band energies (22 atoms, 360 k-points, bands at 196 k-points, spin-polarised): 1.8 min on 16 vCPUs (AMD EPYC).", "Together these used 14 vCPU-hours."]}}